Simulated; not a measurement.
{"formula": "MgGaCrS4", "space_group": "Imma", "property": "altermagnetism and spin splitting", "method": {"name": "r²SCAN", "program": "dft", "known_error": "Its classing of a given order agreed with a second analysis for all 137 antiferromagnets in our tests, so it is as sure as the calculated order and structure."}, "notes": ["The remaining notes are on the crystal's structure and ground state.", "r²SCAN can choose the wrong magnetic order, or give one to a crystal that really has none."], "caution": "The crystal's structure or ground state is in some doubt; see the notes after the results.", "structure": {"cell": {"a": 7.219, "b": 7.23, "c": 10.283}, "sites": [["Mg", "4e", 0, 0.25, 0.6262], ["Ga", "4c", 0.25, 0.25, 0.25], ["Cr", "4a", 0, 0, 0], ["S", "8h", 0, 0.0209, 0.2353], ["S", "8i", 0.2248, 0.25, 0.0103]], "relaxed_in": "r²SCAN", "starting_structure": "a calculated one from the Alexandria database"}, "values": {"is_altermagnet": false, "largest_spin_moment_within_a_sphere_μB": 2.76, "best_other_order_less_best_altermagnet_meV_per_magnetic_atom": -30}, "ground_state": {"method": "r²SCAN", "program": "dft", "energy_above_hull_meV_per_atom": 60, "magnetic_order": "antiferromagnetic"}, "notes_on_the_results": {"notes": ["In the calculated order, spins are parallel out to 3.62 Å, and opposed in all of the Cr–Cr pairs at 6.28 Å and in none at 7.22 Å. The real crystal's pattern can be another.", "It isn't an altermagnet, since a translation takes one spin's atoms to the other's, which makes the two spins' bands the same at every k-point. Of the orders that were searched, the best altermagnet lies 30 meV per Cr higher. That compares the best order of each sort on the structure and k-points of the search's rougher runs, and so leaves out what each gains by relaxing.", "The remaining notes are on the crystal's structure and ground state.", "Without a U, the gap in r²SCAN of a compound with moments on an open d shell can be several times too narrow."]}}